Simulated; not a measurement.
{"formula": "CaPt4Ge12", "space_group": "Im-3", "property": "optical response and colour of a metal", "method": {"name": "r²SCAN", "program": "dft", "known_error": "In our tests on 21 metals, its reflectance near 633 nm missed the measured one by 4 percentage points in the median, but by 19 to 28 in copper, TiN and AuAl₂, and in an earlier test by 38 in VN."}, "notes": ["The spectrum is that of independent particles, without local fields or spin–orbit coupling. The free electrons' damping isn't calculated, but taken as 0.1 eV. The transitions between bands are smeared by 0.1 eV, and their lifetimes, which would smooth peaks and dips, are left out.", "A reflectance is a flat surface's at normal incidence, and the colour is that of its mirror reflection in daylight. They and ε are means over polarisations. The film is free-standing and has that mean ε, and the sunlight is AM1.5G. The sphere is far smaller than the wavelength, and a value for a range is a mean over photon energy. The dip is the lowest clear local minimum from 390 to 750 nm, and its place is only rough.", "The lowest plasmon is taken as the first energy at which ε₁ rises through zero with an ε₂ under 2, or under 5 if that zero is sharp. The strongest peak of energy loss can lie far higher. Over 8 eV ε₁ often grazes zero, so the plasmon can be many eV wide, and another zero could have counted. Its energy hasn't been tested against measurement."], "values": {"unscreened_plasma_energy_of_free_electrons_eV": 3.55, "lowest_plasmon_eV": 17.26, "interband_onset_eV": null, "reflectance_percent": {"450 nm": 51, "550 nm": 45, "633 nm": 45, "650 nm": 48}, "permittivity_at_633_nm": {"ε1": -0.05, "ε2": 12}, "dip_in_reflectance": {"wavelength_nm": 520, "reflectance_percent": 44}, "interband_ε2": {"0.5 eV": 137, "0.75 eV": 72, "1 eV": 58, "1.25 eV": 31, "1.5 eV": 15, "2 eV": 12, "3 eV": 19, "5 eV": 7.8}, "plasmonic_quality_−ε1/ε2_at_633_nm": 0.0, "colour_CIELAB": {"L*": 73, "a*": 3, "b*": -5, "C*": 6}, "sunlight_absorbed_by_an_opaque_piece_percent": 37, "daylight_through_a_10_nm_film_percent": 31, "absorption_of_a_small_sphere_in_water_um2_per_um3": {"400 to 700 nm": 15, "700 to 1350 nm": 5.2}, "mean_interband_ε2_from_800_to_2500_nm": 56}, "structure": {"cell": {"a": 8.658}, "sites": [["Ca", "2a", 0, 0, 0], ["Pt", "8c", 0.25, 0.25, 0.25], ["Ge", "24g", 0, 0.1493, 0.3535]], "relaxed_in": "r²SCAN", "starting_structure": "a calculated one from the Alexandria database"}, "ground_state": {"method": "r²SCAN", "program": "dft", "energy_above_hull_meV_per_atom": 45, "magnetic_order": "none"}, "notes_on_the_results": {"notes": ["The mean ε₁ first rises through zero at 1.96 eV, but with an ε₂ of 12 that is too damped to count as a plasmon. The lowest zero that is sharp, or has little loss, is the plasmon at 17.26 eV.", "Up to 8 eV, the mean ε₂ of the transitions between bands has a local peak of 20 at 2.8 eV. It is already over 1 at 0.3 eV, the lowest energy that is looked at, so no onset is given. A clear window, in which it stays under 1 just above the plasmon, is looked for only where the plasmon lies under 5 eV.", "Between 0.5 and 5 eV, a small sphere of it in water absorbs with its most prominent peak at 1.88 eV, where its cross-section for each volume is 17 μm² per μm³ and ε is −2.4 + 12i. By 5 eV that cross-section has risen further, to 67. The sphere's plasmon needs ε₁ near −3.5 and a small ε₂."]}, "run_times": {"this_property": ["r²SCAN single point with independent-particle optics (17 atoms, 6×6×6 k-mesh, 247 bands, k·p interpolation between the k-points): 73 s on 4 vCPUs (AMD EPYC)."]}}